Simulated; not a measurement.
{"formula": "NaTlSiF6", "space_group": "P312", "property": "refractive index and optical absorption", "method": {"name": "r²SCAN by independent particles, moved to HSE06's gap, without excitons, local fields, phonons or spin–orbit coupling", "program": "dft", "known_error": "In our tests on 54 crystals with direct gaps over 1.2 eV, it missed the refractive index measured below the gap by 3% on average, while Abbe numbers were about a quarter too high, and absorption near the edge was often only half the measured."}, "notes": ["If p, d or f levels of Tl form a band edge, spin–orbit coupling mixes them, which can shrink the spread between polarisations.", "The onsets share the error of HSE06's gap. In our tests on ten halides of Tl or Pb, HSE06 without spin–orbit coupling missed the measured gap by 0.3 eV on average, either way.", "In our tests on five halides of Tl or Pb, HSE06's gap with the coupling was 0.4 to 1.0 eV narrower than the measured one.", "The remaining notes are on the crystal's structure and ground state.", "Without spin–orbit coupling, the gap in r²SCAN of a halide of Tl or Pb is typically about 10% too narrow.", "With spin–orbit coupling a gap in r²SCAN is usually too narrow, so it needn't be nearer the real one than the gap without."], "caution": "Some of these results are doubtful; see the notes after them.", "values": {"refractive_index_at_long_wavelengths": 1.46, "electronic_permittivity": 2.14, "refractive_index_at_589_nm": 1.48, "birefringence_at_long_wavelengths": 0.0, "birefringence_at_589_nm": 0.001, "abbe_number": 50, "onset_of_direct_absorption_at_1_per_μm_eV": 6.87, "onset_above_band_gap_eV": 0.17, "onset_of_direct_absorption_at_10_per_μm_eV": 6.91, "direct_absorption_at_589_nm_per_μm": 0, "efficiency_of_an_ideal_solar_cell_0.5_μm_thick_by_direct_absorption_percent": 0.0}, "structure": {"cell": {"a": 5.492, "c": 5.633}, "sites": [["Na", "1a", 0, 0, 0], ["Tl", "1d", "1/3", "2/3", 0.5], ["Si", "1e", "2/3", "1/3", 0], ["F", "6l", 0.4097, 0.084, 0.8268]], "relaxed_in": "r²SCAN", "starting_structure": "a calculated one from the Alexandria database"}, "ground_state": {"method": "r²SCAN", "program": "dft", "energy_above_hull_meV_per_atom": 29, "magnetic_order": "none"}, "notes_on_the_results": {"notes": ["Every transition is moved up by 0.75 eV, which makes the least direct gap 6.87 eV, as in HSE06. The band gap in HSE06 is 6.70 eV, and without phonons nothing is absorbed between the two.", "The transition across r²SCAN's least direct gap, at M, is allowed: its Kane energy 2|p|²/m is 2.82 eV, as a mean over polarisations (4.2 across c and 0.00 along c).", "Some polarisation reaches 1 per μm at 6.87 eV, and at 7.10 eV all of them do, a spread of 0.22 eV. By axis, it is first reached at 6.87 eV across c and 7.10 eV along c.", "Up to 14 eV, the mean ε₂, smoothed by 0.1 eV, has peaks of 2.4 at 7.6 eV, 3.5 at 8.4 eV, 2.2 at 9.0 eV and 0.94 at 10.3 eV.", "Spin–orbit coupling, which is left out, narrows the least direct gap by 0.32 eV, and may move the onsets by as much."]}, "run_times": {"this_property": ["HSE06 single point with band energies (9 atoms, 4×4×4 k-mesh, bands at 1 k-point): 13 s on 16 vCPUs (Intel Xeon).", "r²SCAN single point with independent-particle optics (9 atoms, 5×5×5 k-mesh, 67 bands, k·p interpolation between the k-points): 30 s on 4 vCPUs (Intel Xeon).", "r²SCAN single point with independent-particle optics (9 atoms, 5×5×5 k-mesh, 1 k-point for the optics, 21 empty bands): 13 s on 4 vCPUs (Intel Xeon).", "Together these used 6.3 vCPU-minutes."]}}